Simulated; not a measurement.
{"formula": "NaSbF6", "space_group": "Fm-3m", "property": "orbital make-up of the electronic states", "method": {"name": "r²SCAN, with Löwdin's projections of the states", "program": "our DFT code", "known_error": "In our tests on 61 crystals, our DFT code and VASP agreed within 0.05 eV on a centre and 1 point on a share nine times in ten, but another choice of orbitals often changes a share by 10 to 60% of itself, and typically moves a centre by 0.1 eV, or by 0.3 for an early metal's d and 0.7 for a metal's p."}, "notes": ["Our DFT code projects the states on free atoms' orbitals, made orthogonal by Löwdin's method, and our own script averages over energy, so counts and shares are approximate.", "A shell's centre is the mean energy of the middle 80% of its filled states, over all its element's atoms, and its marks are the means around their 10% and 90% points. Its count includes its share of the bonds, so a formally empty shell has one too.", "What a shell has below the lowest energy that is counted, as in the 2s bands of N, O and F, is left out, so its count can be short.", "Energies are from the valence-band top, and states are counted down to −12 eV, or −17 for Sb 5s. A shell may have gaps between its marks, so its centre is a mean and needn't be a level. Weight in a distant band can pull a mark far out, and the centre too.", "The shares of the highest filled and the lowest empty state are means over any states that are degenerate with them. Those within 0.3 eV can differ, since a flatter band nearby can outweigh that state.", "The rest of the states lies in shells that aren't named, such as most elements' outer s, or in no orbital, as between the atoms. Most metals' empty p shells aren't projected on, so their neighbours' counts and shares take in part of that weight.", "These states are calculated without spin–orbit coupling, which would split Sb 5p.", "The remaining notes are on the crystal's structure and ground state.", "A real form can lie above another if it is made at high pressure or temperature. DFT can also misrank two forms, as r²SCAN puts rutile above anatase, and hcp Co above bcc.", "The gap of a halide in r²SCAN is typically 25 to 35% too narrow, by our tests."], "caution": "The crystal's structure or ground state is in some doubt; see the notes after the results.", "structure": {"cell": {"a": 8.315}, "sites": [["Na", "4a", 0, 0, 0], ["Sb", "4b", 0.5, 0.5, 0.5], ["F", "24e", 0.2726, 0, 0]], "relaxed_in": "r²SCAN", "starting_structure": "a calculated one from the Materials Project"}, "values": {"filled_shells": {"Sb 5s": {"electrons_per_atom": 0.6, "centre_eV": -6.51, "lower_mark_eV": -6.6, "upper_mark_eV": -6.5}, "Sb 5p": {"electrons_per_atom": 0.8, "centre_eV": -3.4, "lower_mark_eV": -3.6, "upper_mark_eV": -2.0}, "F 2p": {"electrons_per_atom": 5.6, "centre_eV": -1.22, "lower_mark_eV": -3.6, "upper_mark_eV": -0.2}}, "shares_within_0.3_eV_of_the_valence_band_top_percent": {"F 2p": 100}, "shares_within_0.3_eV_of_the_conduction_band_bottom_percent": {"Sb 5s": 40, "F 2p": 27, "the rest": 33}, "shares_of_the_highest_filled_state_percent": {"F 2p": 100}, "shares_of_the_lowest_empty_state_percent": {"Sb 5s": 37, "F 2p": 24, "the rest": 38}}, "ground_state": {"method": "r²SCAN", "program": "our DFT code", "energy_above_hull_meV_per_atom": 7, "magnetic_order": "none"}, "notes_on_the_results": {"notes": ["The remaining notes are on the crystal's structure and ground state.", "The crystal lies 7 meV per atom above another structure of this formula, one built by analogy with a form of NaBiF₆, in space group R-3."]}, "run_times": {"this_property": ["Our DFT code, r²SCAN single point with density of states (8 atoms, 5×5×5 k-mesh, 12×12×12 k-mesh for the density of states): 13 s on 4 vCPUs (AMD EPYC)."]}}